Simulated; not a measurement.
{"formula": "Al3CrO6", "space_group": "Pc", "property": "lattice thermal conductivity", "of": {"temperature_K": 300}, "method": {"name": "the phonons' Boltzmann equation with three-phonon, four-phonon and isotope scattering but none by spins, and wave-like tunnelling between branches, on forces from r²SCAN+U", "program": "The DFT code, phono3py 4.13 and FourPhonon 1.3, with our own scripts for the force constants", "known_error": "In our test of r²SCAN near 300 K on 44 crystals that are bonded in three dimensions, it lay typically 13% above single crystals' measured values and 50% above polycrystals', and one in ten was off by a factor of 2. None of those was a metal or a magnet, or held hydrogen."}, "notes": ["The conductivity is a mean over directions, for the perfect lattice as it is at 0 K, whether or not that survives to this temperature.", "The force constants were fitted to the forces in 70 randomly displaced supercells, with Born charges found by perturbation theory with PBEsol+U, on the crystal as relaxed in that, with a U of 2.8 eV on Cr.", "The forces are those of the antiferromagnetic state that was calculated, at 0 K. Heat that the spins carry is left out, and so is their scattering of phonons. That scattering would lower the lattice's part, above all where the spins are disordered. In our test at 300 K, MnF₂, MnO and MnTe, and NiO and Fe₂O₃ with a U, came out at 0.7 to 1.4 times their measured conductivities, but Cr₂O₃ at 3.4 times.", "The strongest bonds set the cubic forces' share, which says little of a loosely held atom.", "The carriers' medians are weighted by the heat that each mode carries, and that of the free path needn't be the product of the other two. These medians follow whichever modes still carry the heat, so more scattering can raise them.", "Branches are counted from the lowest at each wavevector.", "The phonons' mesh has 315 wavevectors, and a listed mode's share of the heat is that of all its equivalent wavevectors together. The modes nearest Γ also stand for the longer waves that the mesh misses, so their shares, and those of the lowest frequencies, depend on the mesh.", "Tunnelling between branches is in the conductivity, and is left out of the shares of the heat and of the medians.", "The crystal is taken as perfectly ordered, and any mixing of its elements on one kind of site, as in a solid solution, would usually lower the conductivity, and greatly if their masses differ widely.", "An element's sites are numbered in the order in which the structure lists them.", "The heat capacity and the diffusivity too are the vibrations' alone.", "Wavevectors q are in the reciprocal axes of the conventional cell.", "The remaining notes are on the crystal's structure and ground state.", "In our tests on oxides, the gap in r²SCAN with a U missed measured ones by 0.5 eV on average, and was about as often too wide as too narrow.", "r²SCAN+U can choose the wrong magnetic order, or give one to a crystal that really has none."], "values": {"conductivity_W_per_m_K": 26, "conductivity_by_axis_W_per_m_K": {"a": 29, "b": 25, "c": 25}, "isotopically_pure_conductivity_W_per_m_K": 26, "conductivity_in_100_nm_grains_W_per_m_K": 14, "conductivity_by_axis_within_one_100_nm_grain_W_per_m_K": {"a": 14, "b": 14, "c": 14}, "frequency_below_which_heat_is_carried_in_100_nm_grains_cm-1": {"50%": 170, "90%": 356}, "percent_of_heat_by_the_lowest_three_branches_in_100_nm_grains": 66, "lattice_thermal_diffusivity_mm2_per_s": 8.6, "isochoric_heat_capacity_MJ_per_m3_K": 3.06, "heat_carriers": {"median_free_path_nm": 82, "median_speed_km_per_s": 5.7, "median_lifetime_ps": 12, "percent_of_heat_capacity_that_carries_half_the_heat": 0.71}, "frequency_below_which_heat_is_carried_cm-1": {"50%": 123, "90%": 259}, "percent_of_heat_by_frequency_cm-1": {"0 to 100": 38, "100 to 150": 24, "150 to 200": 18, "200 to 250": 9, "250 to 300": 3, "300 to 350": 2, "350 to 400": 2, "over 400": 4}, "percent_of_heat_by_branch": {"1": 19, "2": 38, "3": 23, "4": 5, "5": 4, "6": 1, "7 to 60": 11}, "modes_that_carry_the_most_heat": [{"branch": 2, "at": "q = (1/7, 0, 0)", "equivalent_wavevectors": 2, "frequency_cm-1": 56, "speed_km_per_s": 6.1, "lifetime_ps": 140, "percent_of_heat": 5.8}, {"branch": 2, "at": "q = (0, 0, 1/5)", "equivalent_wavevectors": 2, "frequency_cm-1": 58, "speed_km_per_s": 6.0, "lifetime_ps": 91, "percent_of_heat": 3.8}, {"branch": 3, "at": "q = (0, 1/9, 0)", "equivalent_wavevectors": 2, "frequency_cm-1": 80, "speed_km_per_s": 10, "lifetime_ps": 41, "percent_of_heat": 3.7}, {"branch": 1, "at": "q = (1/7, 1/9, 0)", "equivalent_wavevectors": 4, "frequency_cm-1": 72, "speed_km_per_s": 5.9, "lifetime_ps": 47, "percent_of_heat": 2.9}, {"branch": 2, "at": "q = (1/7, 1/9, 0)", "equivalent_wavevectors": 4, "frequency_cm-1": 73, "speed_km_per_s": 6.0, "lifetime_ps": 44, "percent_of_heat": 2.8}, {"branch": 3, "at": "q = (1/7, 0, 0)", "equivalent_wavevectors": 2, "frequency_cm-1": 94, "speed_km_per_s": 9.9, "lifetime_ps": 22, "percent_of_heat": 2.5}, {"branch": 1, "at": "q = (0, 0, 1/5)", "equivalent_wavevectors": 2, "frequency_cm-1": 57, "speed_km_per_s": 6.0, "lifetime_ps": 52, "percent_of_heat": 2.2}, {"branch": 2, "at": "q = (1/7, 1/9, −1/5)", "equivalent_wavevectors": 4, "frequency_cm-1": 90, "speed_km_per_s": 6.0, "lifetime_ps": 36, "percent_of_heat": 2.2}], "heat_capacity_weighted_anharmonic_linewidth_percent_of_frequency": 0.74, "cubic_forces_at_classical_thermal_displacements_percent_of_harmonic": 11, "four_phonon_percent_of_heat_carrying_phonons_scattering": 2, "tunnelling_percent_of_conductivity": 2}, "structure": {"cell": {"a": 5.186, "b": 4.821, "c": 7.096, "beta": 95.73}, "sites": [["Al", "2a", 0, 0.0016, 0], ["Al", "2a", 0.09, 0.4976, 0.7058], ["Al", "2a", 0.4932, 0.4983, 0.5025], ["Cr", "2a", 0.595, 0.0019, 0.2031], ["O", "2a", 0.141, 0.3429, 0.9496], ["O", "2a", 0.2842, 0.1994, 0.5972], ["O", "2a", 0.442, 0.3623, 0.2573], ["O", "2a", 0.6478, 0.1643, 0.9551], ["O", "2a", 0.7945, 0.3099, 0.599], ["O", "2a", 0.9555, 0.154, 0.2581]], "relaxed_in": "r²SCAN+U (U = 1 eV on Cr)", "starting_structure": "a calculated one from the Materials Project"}, "ground_state": {"method": "r²SCAN+U", "program": "dft", "energy_above_hull_meV_per_atom": 17, "magnetic_order": "antiferromagnetic"}, "notes_on_the_results": {"notes": ["The conductivity would be 2% higher without four-phonon scattering, and unchanged in the relaxation-time approximation.", "Our own correction for the longest sound waves, which phono3py's mesh samples poorly, gives 17% of the conductivity.", "The grains' walls are taken to scatter every phonon. The conductivity in grains includes 0.62 W/(m K) of tunnelling, which was calculated again with the walls' scattering added to the modes' widths. The values by axis within one grain include tunnelling.", "By the fitted force constants, the lowest optical mode at Γ is 204 cm⁻¹, with 37% of its kinetic energy on Al (14% on Al1 and 13% on Al2), 33% on O and 30% on Cr; and the lowest mode of the waves that double the cell, at q = (0, 0, 1/2), is 137 cm⁻¹, moving the atoms mostly along a, with 39% of its kinetic energy on O, 34% on Al (12% on Al3 and 11% on Al1) and 28% on Cr. A mode can be low because its atoms are heavy, so these shares needn't show which atom is held most loosely.", "A separate calculation of its harmonic spectrum, by frozen waves, found no imaginary mode at its own wavevectors."]}, "run_times": {"this_property": ["Drawing of randomly displaced supercells: 8 s on 4 vCPUs (AMD EPYC).", "r²SCAN+U single point, 74 runs (spin-polarised): from 19 s (120 atoms, 4 k-points) to 1.8 min (200 atoms, 2×2×2 k-mesh) on 16 vCPUs (AMD EPYC), summing to 51 min.", "PBEsol+U single point, 2 runs (40 atoms, spin-polarised): 11 s (32 k-points) and 23 s (120 k-points) on 16 vCPUs (AMD EPYC).", "PBEsol+U relaxation (40 atoms, 32 k-points, spin-polarised, 5 steps): 20 s on 16 vCPUs (AMD EPYC).", "PBEsol+U single point with band energies, 2 runs (40 atoms, 120 k-points, spin-polarised): 32 s (bands at 14 k-points) and 52 s (bands at 62 k-points) on 16 vCPUs (AMD EPYC).", "PBEsol+U DFPT permittivity and Born charges with their ground state (40 atoms, 32 k-points, further k-points of its own for the field's response, spin-polarised): 48 s on 16 vCPUs (AMD EPYC).", "phono3py and FourPhonon, phonon Boltzmann transport with three-phonon scattering and randomly sampled four-phonon processes, after a fit of force constants to given forces (20 atoms, 315 three-phonon q-points): 12 min on 16 vCPUs (Intel Xeon).", "Together these used 18 vCPU-hours."]}}